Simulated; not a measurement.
{"formula": "KRu(SO4)2", "space_group": "C2/m", "property": "magnetic ground state among collinear orders", "method": {"name": "r²SCAN", "program": "dft", "known_error": "On insulators without a U in our tests, it told rightly whether a magnet has a net moment or is an antiferromagnet in 124 of 135, missed measured ordered moments by 0.4 μB on average, and gave an order to 9 of 22 that really have none. Its competing phases and elements may have used any of our builds. Put on one zero, their energies agreed within 0.13 meV per atom in nine of ten, but about one magnetic run in fifty ended in another state."}, "notes": ["The moments are spins alone, and a site's is that within a sphere whose radius is about 0.4 of its atom's shortest bond. That holds only a third to three quarters of a 4d or 5d ion's spin."], "caution": "Some of these results are doubtful; see the notes after them.", "values": {"magnetic_order": "antiferromagnetic", "kind_of_order_is_decided_in_this_method": true, "net_moment_μB_per_formula_unit": 0.0, "site_moments_μB": {"Ru": [0.62, -0.62]}, "list_of_orders": [{"order": "the ground state's order (spins opposed in half of the Ru–Ru pairs at 4.80 Å and all at 7.87 Å)", "energy_meV_per_magnetic_atom": -17.2}, {"order": "spins opposed in half of the Ru–Ru pairs at 4.80 Å and none at 7.87 Å", "energy_meV_per_magnetic_atom": -17.2}, {"order": "spins opposed in all of the Ru–Ru pairs at 4.80 Å and all at 7.87 Å", "energy_meV_per_magnetic_atom": -0.8}, {"order": "spins opposed in all of the Ru–Ru pairs at 4.80 Å and none at 7.87 Å", "energy_meV_per_magnetic_atom": -0.8}, {"order": "parallel spins", "energy_meV_per_magnetic_atom": 0}]}, "structure": {"cell": {"a": 8.097, "b": 5.183, "c": 7.868, "beta": 94.77}, "sites": [["K", "2a", 0, 0, 0], ["Ru", "2c", 0, 0, 0.5], ["S", "4i", 0.376, 0, 0.6984], ["O", "4i", 0.254, 0, 0.5496], ["O", "4i", 0.3112, 0, 0.864], ["O", "8j", 0.0125, 0.2678, 0.3129]], "relaxed_in": "r²SCAN", "starting_structure": "a calculated one from the Alexandria database"}, "ground_state": {"method": "r²SCAN", "program": "dft", "energy_above_hull_meV_per_atom": 0}, "notes_on_the_results": {"notes": ["By their coarse meshes of k-points, the list's energies can be several meV off.", "Spins are opposed in half of the Ru–Ru pairs at 4.81 Å and in all at 5.18 Å. The spins form alternating (1 1 −1) layers, 3.9 Å apart.", "This is the lowest state found from seven collinear starts. The list's distances and energies, per Ru, are from rougher runs with fewer k-points, on the structure relaxed from parallel spins. With the two compared states relaxed and with the full k-points, this state lies 17.5 meV per Ru below parallel spins. The list leaves out further states, from 0.0 up.", "Without a U, the gap in r²SCAN of a compound with moments on an open d shell can be several times too narrow.", "The ground state leaves out spin–orbit coupling, which is strong on Ru, and can change or remove the moments, and with them the order and any gap."]}}